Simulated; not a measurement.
{"formula": "K3NaSn3Se8", "space_group": "P4/nbm", "property": "relaxed structure and ground state", "method": {"name": "HSEsol", "program": "dft", "in_general": "The crystal is relaxed with density functional theory in a plane-wave PAW code, using HSEsol, a hybrid of PBEsol with a quarter of exact exchange at short range, with spin. DFT starts from a learned potential's guess (PET-MAD or PET-OMat) where that lies near the starting structure, and from the starting structure too where the guess goes far. A few collinear magnetic orders are tried wherever a moment survives, and the relaxation keeps the starting symmetry unless such an order lowers it. All this is at 0 K, for perfectly ordered crystals, without zero-point energy, spin–orbit coupling, a Hubbard U or long-range dispersion forces. Here r²SCAN relaxes each crystal first and searches its magnetic orders. HSEsol then relaxes it again on a coarser k-mesh, and its energy is corrected to the usual mesh by the change that r²SCAN shows between the two. In HSE06, where we tested it, that leaves an error of about 2 meV per atom in an insulator, and up to 20 in a metal. Where both functionals give a crystal no moments and a gap of over 0.15 eV, and r²SCAN shows that the coarser mesh displaces its structure, that is corrected in the same way.", "caveats": ["HSEsol keeps HSE06's screening length, which HSE06's authors chose partly by its agreement with 13 solids' measured band gaps, and this crystal may have been among them."]}, "values": {"volume_Å3_per_atom": 30.12, "density_g_per_cm3": 4.15, "formation_energy_eV_per_atom": -0.867, "band_gap_eV": 2.44, "least_direct_gap_eV": 2.44, "magnetic_order": "none"}, "structure": {"origin_choice": 2, "cell": {"a": 8.132, "c": 13.665}, "sites": [["K", "2a", 0.25, 0.25, 0], ["K", "4g", 0.25, 0.25, 0.2771], ["Na", "2c", 0.75, 0.25, 0], ["Sn", "2d", 0.75, 0.25, 0.5], ["Sn", "4h", 0.75, 0.25, 0.2457], ["Se", "8m", 0.0685, 0.9315, 0.1477], ["Se", "8m", 0.0858, 0.9142, 0.623]], "relaxed_in": "HSEsol", "starting_structure": "a measured one from the Crystallography Open Database", "before_relaxation": {"space_group": "P4/nbm", "origin_choice": 2, "cell": {"a": 8.121, "c": 13.672}, "sites": [["K", "2a", 0.25, 0.25, 0], ["K", "4g", 0.25, 0.25, 0.2773], ["Na", "2c", 0.75, 0.25, 0], ["Sn", "2d", 0.75, 0.25, 0.5], ["Sn", "4h", 0.75, 0.25, 0.2458], ["Se", "8m", 0.0689, 0.9311, 0.1473], ["Se", "8m", 0.0858, 0.9142, 0.622]]}}, "measured": ["Measured at an unlisted temperature: a = 8.121 Å and c = 13.672 Å (Chen et al., Acta Crystallographica C, 2000; COD 2011406). The relaxed volume is 0.2% larger. In the measured cell, the relaxed fractional coordinates put every atom within 0.02 Å of its measured place."], "notes_on_the_results": {"notes": ["Relaxed K₃NaSn₃Se₈: space group P4/nbm, 30 atoms in the primitive cell, 30.12 Å³ per atom, 4.15 g/cm³", "Neighbours: K1 has 8 Se at 3.60 Å. K2 has 8 Se (4 at 3.33 and 4 at 3.47 Å). Na has 4 Se at 2.90 Å [NaSe₄ tetrahedron, angles 92 to 119°]. Sn1 and Sn2 have 4 Se at 2.48 to 2.60 Å [SnSe₄ tetrahedron, angles 93 to 116°]. Se1 has 1 Sn at 2.48 Å, 1 Na at 2.90 Å and 4 K (2 at 3.47 and 2 at 3.60 Å). Se2 has 2 Sn at 2.53 and 2.60 Å (85° apart) and 2 K at 3.33 Å. The shortest Na–Sn distance is 3.36 Å, Sn–Sn 3.48 Å and K–K 3.79 Å.", "Formation energy: −0.867 eV per atom, from bcc K (space group Im-3m), bcc Na (space group Im-3m), grey Sn (space group Fd-3m) and trigonal Se (space group P3_121).", "Magnetism: no moments.", "r²SCAN had relaxed the crystal to 31.18 Å³ per atom.", "Band gap (HSEsol): 2.44 eV, direct, at Γ. On this structure r²SCAN's gap is 2.01 eV, and direct."]}, "run_times": {"this_calculation": ["The learned potential PET-MAD, first guess at the structure, which DFT may not use (30 atoms): 18 s on 4 vCPUs (AMD EPYC).", "r²SCAN single point, 3 runs (30 atoms): from 17 s (75 k-points) to 60 s (18 k-points, spin-polarised) on 16 vCPUs, summing to 1.8 min.", "r²SCAN single point (30 atoms, 8 k-points): 24 s on 4 vCPUs (Intel Xeon).", "r²SCAN relaxation (30 atoms, 18 k-points, 6 steps): 18 s on 16 vCPUs (AMD EPYC).", "HSEsol relaxation (30 atoms, 8 k-points, 5 steps): 8.7 min on 32 vCPUs (AMD EPYC).", "r²SCAN single point with band energies, 2 runs (30 atoms, 18 k-points): 21 s (bands at 23 k-points) and 34 s (bands at 46 k-points) on 16 vCPUs (Intel Xeon).", "HSEsol single point with band energies (30 atoms, 18 k-points, bands at 2 k-points): 2.3 min on 32 vCPUs (AMD EPYC).", "Together these used 6.7 vCPU-hours."]}}